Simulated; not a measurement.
{"formula": "ZnInGaO4", "space_group": "R3m", "property": "point defect", "of": {"defect": "Co on In's site"}, "method": {"name": "r²SCAN supercell at one k-point, searched from several starting structures in PBEsol, corrected for its size, and set against HSE06's band edges, with the energies of the states that are stable or nearly so from a larger supercell of 175 atoms", "program": "VASP 6.6.1, with our DFT code for the band edges and the permittivity, and pydefect 0.10.1 for the correction", "known_error": "Twenty-nine levels of Ti to Cu, nearly all in tetrahedral semiconductors, were 0.2 eV from measured ones on average, but both in gaps of over 3.5 eV were 0.8 too high; formation energies were 0.5 eV off for Schottky and Frenkel pairs, nearly all in halides, and a like calculation of neutral oxygen vacancies was 0.8 eV off; those tests had no larger supercell. This method failed a later check on 3d metals on a host atom's site, though it would have passed without the cases in Ge. It missed 8 of 35 measured levels, and we allowed at most a fifth. With each missed one put at a band edge, it was off by 19% of the gap on average, and a guess of mid-gap by 23%. That leaves out 10 more, which it hadn't been run for. Of the 19 in hosts other than Ge it missed 1, and was off by 10%, against that guess's 24%."}, "notes": ["Charges from +4 to −2 were calculated, in a supercell of 63 atoms whose images lie 9.9 Å apart. There, at one mean-value k-point, away from Γ, VASP relaxed 46 defect structures with PBEsol, and then, with r²SCAN, the best at each charge that the defect held. A relaxation stops, often at its first step in the second functional, once it is predicted to gain under 4 meV more in the first or 8 meV in the second, and that gain is counted. One that runs out of steps may have up to 50 meV left. The size correction (after Kumagai and Oba) uses a static permittivity of 9.4 to 13.0 by axis.", "Where Co has a partly filled d or f shell, its levels are less sure, since r²SCAN misplaces such a shell.", "An electron that might trap itself beside it wasn't sought. Only the nearest neighbours are listed, so longer bonds may be left out. HSE06 often makes so wide a gap too narrow, by a few tenths of an eV or, in the widest, by over 2 eV, so levels may lie further from one edge or both than is given, and one just inside the true gap may be missed. The edges' error also passes into the formation energies of charged states, and of those with a shallow or localised carrier.", "The remaining notes are on the crystal's structure and ground state.", "The gap of an oxide of Zn, Cd, In or tetravalent Sn in r²SCAN is often half the real one."], "caution": "Some of these results are doubtful; see the notes after them.", "structure": {"cell": {"a": 3.311, "c": 25.764}, "sites": [["Zn", "3a", 0, 0, 0], ["In", "3a", 0, 0, 0.2157], ["Ga", "3a", 0, 0, 0.4316], ["O", "3a", 0, 0, 0.0977], ["O", "3a", 0, 0, 0.3553], ["O", "3a", 0, 0, 0.5074], ["O", "3a", 0, 0, 0.9235]], "relaxed_in": "r²SCAN", "starting_structure": "a calculated one from the Materials Project"}, "values": {"host_band_gap_eV": 3.01, "stable_charges": [1, 0, -1], "transition_levels": [{"charges": "+1/0", "above_valence_band_eV": 1.16, "below_conduction_band_eV": 1.85}, {"charges": "0/-1", "above_valence_band_eV": 2.6, "below_conduction_band_eV": 0.41}], "formation_energy_with_fermi_level_at_valence_band_top_eV": {"+3": 0.85, "+1": -0.03, "0": 1.13, "-1": 3.73}, "formation_energy_with_fermi_level_in_mid_gap_eV": 1.13, "growth_for_these_energies": {"favours_the_defect": "most", "chemical_potentials_from_elements_at_0_K_eV": {"Co": 0.0, "In": -1.01}, "in_equilibrium_with": ["the phases into which the crystal would decompose, in its place", "solid In₂O₃ from the Materials Project", "solid ZnO from the Materials Project", "solid ZnCo₂O₄ from the Materials Project"]}, "unpaired_electrons": {"+1": 1, "0": 0, "-1": 3}, "capture_of_a_carrier": {"charge_before": 1, "captures": "electron", "zero_phonon_line_eV": 1.85, "relaxation_energy_eV": 0.59, "mean_phonon_energy_meV": 62, "huang_rhys_factor": 9.6, "classical_barrier_to_nonradiative_capture_eV": 0.68, "emission_peak_if_radiative_eV": 1.26, "emission_width_at_300_K_eV": 0.49}}, "ground_state": {"method": "r²SCAN", "program": "our DFT code", "energy_above_hull_meV_per_atom": 22, "magnetic_order": "none"}, "notes_on_the_results": {"notes": ["Aligned by the mean electrostatic potential, HSE06's valence-band top lies 0.96 eV below r²SCAN's, and its conduction-band bottom 0.29 eV above r²SCAN's, whose gap is 1.76 eV with the supercell's settings. Unless it is said below, a deep level stays put while those edges move, so its depth changes by that edge's shift.", "With r²SCAN, VASP also relaxed the states that are stable or nearly so in a larger supercell, of 175 atoms whose images lie 12.8 Å apart, and corrected them likewise. That changed their energies by −0.10 eV at +1, −0.08 eV at 0 and +0.08 eV at −1. The results include those changes, while the structures, the relaxation that follows a capture and any other state's energy are the first cell's. Counting from the valence-band top, the first cell alone gave (+1/0) at 1.14 eV; (0/−1) at 2.43 eV. A still larger cell might move (0/−1) by up to as much again, either way.", "At a charge of 0, it has 6 O at 1.99 Å, where In had 6 O at 2.19 Å. At a charge of −1, with three unpaired electrons and 92% of the atoms' spin on one Co, it has 6 O at 2.12 to 2.18 Å, where In had 6 O at 2.19 Å. At a charge of +1, with one unpaired electron and 88% of the atoms' spin on one Co, it has 6 O at 1.93 to 1.97 Å, where In had 6 O at 2.19 Å.", "These energies put the crystal 22 meV per atom above its competing phases of other formulas, which is within the functional's error, so it is taken as level with them, which narrows the chemical potentials' range or fixes them.", "At a charge of +1 the defect can capture an electron from the conduction-band bottom, which frees 1.85 eV. The atoms then move, by 1.0 amu^½ Å in mass-weighted distance, and give 0.59 eV to phonons, so the emission peaks at 1.26 eV. Of that relaxation, 0.31 eV is the correction for the cell's size, mostly for the ions' polarisation beyond it. The motion and its forces are only those within the cell. By the forces that set off that motion, the phonons' mean energy is 62 meV, and so the Huang–Rhys factor is 9.6. That makes the band 0.45 eV wide at half its height in the cold, and 0.49 eV at 300 K. The two states' parabolas cross 0.68 eV up, which is the classical barrier to capture without light. Any error in HSE06's gap passes into these energies. Stiff modes rule the phonons' mean energy, so the Huang–Rhys factor is a lower bound. This isn't the light of a transition within Co's own d or f shells, which wasn't calculated. In our tests in GaN, this method's emission peaks were 0.15 to 0.9 eV too low.", "With the Fermi level at the valence-band top, the formation energy is 3.18 eV at a charge of +4 and 1.23 eV at +2. By these runs those charges are never stable, and in a larger cell the defect may not keep them.", "O₂ is taken as no richer than at 1000 K and 1 bar, and all else is at 0 K. With the Fermi level less than 0.03 eV above the valence-band top its energy is below zero, so it would form until it had pushed the Fermi level back.", "The functionals r²SCAN and HSE06 agree that this defect can turn positive (a donor level) or negative (an acceptor level), and that it is stable at a charge of +1, 0 and −1. A level counts here however deep it is, and needn't dope the crystal. Further charges may be stable in HSE06. The defect has no settled list of charges in DD-RSH-CAM. Of the levels that can be compared, (0/−1) differs most: r²SCAN and HSE06 put it 86% and 60% of the way up their gaps, and differ by 26% of the gap. Levels that aren't settled in DD-RSH-CAM are left out of this comparison, and the functionals may differ more on those. These results aren't independent: each hybrid starts from r²SCAN's structures and spins and tries no other charge, and r²SCAN takes HSE06's band edges.", "Across a series of dopants on In's site in this crystal, r²SCAN, HSE06 and DD-RSH-CAM only partly agree on the trend of the levels that all three give as values. Among 10 dopants, 23 pairs of those levels have the same charges and lie at least 5% of the gap apart in some functional, and all three put 18 of these pairs in the same order. That leaves out any level that one of them doesn't settle, on which they may agree less. On whether a dopant can turn positive, negative, both or neither anywhere in the gap, they agree for 10 of the 11 whose stable charges all three give."]}, "run_times": {"this_property": ["Our DFT code, r²SCAN single point (7 atoms, 121 k-points): 4 s on 4 vCPUs (AMD EPYC).", "Our DFT code, HSE06 single point with band energies (7 atoms, 121 k-points, bands at 3 k-points): 31 s on 16 vCPUs (AMD EPYC).", "Our DFT code, r²SCAN single point with band energies (7 atoms, 432 k-points, bands at 4 k-points): 5 s on 4 vCPUs (AMD EPYC).", "Our DFT code, r²SCAN DFPT Γ-point phonons, permittivity and Born charges with their ground state (7 atoms, 256 k-points, further k-points of its own for the field's response): 15 s on 16 vCPUs (AMD EPYC).", "pydefect, finite-size charge corrections, 56 runs: 1 to 3 s each on 4 vCPUs (AMD EPYC), summing to 1.9 min.", "Its runs, timed or not, include those on the perfect crystal, and any on an element, but not those behind its hull of competing phases."]}}